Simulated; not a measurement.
{"formula": "La2RuAu", "space_group": "Amm2", "property": "orbital make-up of the electronic states", "method": {"name": "r²SCAN, with Löwdin's projections of the states", "program": "our DFT code", "known_error": "In our tests on 61 crystals, our DFT code and VASP agreed within 0.05 eV on a centre and 1 point on a share nine times in ten, but another choice of orbitals often changes a share by 10 to 60% of itself, and typically moves a centre by 0.1 eV, or by 0.3 for an early metal's d and 0.7 for a metal's p."}, "notes": ["Our DFT code projects the states on free atoms' orbitals, made orthogonal by Löwdin's method, and our own script averages over energy, so counts and shares are approximate.", "A shell's centre is the mean energy of the middle 80% of its filled states, over all its element's atoms, and its marks are the means around their 10% and 90% points. Its count includes its share of the bonds, so a formally empty shell has one too.", "Energies are from the Fermi level, and states are counted down to −12 eV, or −17 for La 5d. A shell may have gaps between its marks, so its centre is a mean and needn't be a level. Weight in a distant band can pull a mark far out, and the centre too.", "Densities of states are of both spins, and are converged to about 5%, except beside narrow peaks and in dips. Those at the Fermi level are averaged over about 0.1 eV, so beside a steep edge they take in its tail.", "The rest of the states lies in shells that aren't named, such as most elements' outer s, or in no orbital, as between the atoms. Most metals' empty p shells aren't projected on, so their neighbours' counts and shares take in part of that weight.", "The d shell of La is wide enough to take in part of the neighbours' states, so its weight in the filled states and at the Fermi level can be too high.", "The f shell of La is empty in the free atom, so its count is mixed in from other states, and its weight in the filled states and at the Fermi level depends much on the projection.", "These states are calculated without spin–orbit coupling, which would split Au 5d."], "structure": {"cell": {"a": 4.4, "b": 4.203, "c": 11.117}, "sites": [["La", "2a", 0, 0, 0], ["La", "2b", 0.5, 0, 0.2969], ["Ru", "2a", 0, 0, 0.7882], ["Au", "2b", 0.5, 0, 0.5878]], "relaxed_in": "r²SCAN", "starting_structure": "a calculated one from the Open Quantum Materials Database"}, "values": {"filled_shells": {"La 5d": {"electrons_per_atom": 2.2, "centre_eV": -2.21, "lower_mark_eV": -5.0, "upper_mark_eV": -0.4}, "La 4f": {"electrons_per_atom": 0.2, "centre_eV": -1.78, "lower_mark_eV": -4.1, "upper_mark_eV": -0.5}, "Ru 4d": {"electrons_per_atom": 7.4, "centre_eV": -1.86, "lower_mark_eV": -2.8, "upper_mark_eV": -0.9}, "Au 5d": {"electrons_per_atom": 9.5, "centre_eV": -4.98, "lower_mark_eV": -5.2, "upper_mark_eV": -4.5}}, "states_at_the_fermi_level_per_eV_per_atom": 0.49, "mean_states_per_eV_per_atom_in_ranges_from_the_fermi_level": {"−1.5 to 0 eV": 0.75, "−0.3 to 0 eV": 0.54, "0 to 0.3 eV": 0.54, "0 to 1.5 eV": 0.77}, "shares_at_the_fermi_level_percent": {"La 5d": 57, "Ru 4d": 11, "La 4f": 5, "Au 5d": 2, "the rest": 25}, "states_at_the_fermi_level_per_eV_per_atom_of_its_element": {"La 5d": 0.55, "La 4f": 0.051, "Ru 4d": 0.22, "Au 5d": 0.031}}, "ground_state": {"method": "r²SCAN", "program": "our DFT code", "energy_above_hull_meV_per_atom": 3, "magnetic_order": "none"}, "notes_on_the_results": {"notes": ["Within 1.5 eV of the Fermi level the density of states, per eV and atom and averaged over about 0.1 eV, is highest (1.14) at −1.25 eV. It stays above half of that from −2.68 to −0.68 eV, which reaches beyond those 1.5 eV. Within 1.5 eV of the Fermi level it is lowest (0.39) at −0.55 eV."]}, "run_times": {"this_property": ["Our DFT code, r²SCAN single point with density of states (4 atoms, 648 k-points, 4,335-point k-mesh for the density of states): 28 s on 16 vCPUs (AMD EPYC)."]}}